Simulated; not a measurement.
{"formula": "SrGeO3", "space_group": "P2_12_12_1", "property": "elastic stiffness", "method": {"name": "r²SCAN, from the stresses under strains of about 1% with the atoms relaxed, at 0 K", "program": "dft", "known_error": "In our tests of r²SCAN on semiconductors and insulators without moments, the bulk modulus was typically 6% from the measured one (167 crystals), and the shear modulus 4%, mostly too high (57)."}, "notes": ["The constants are the independent ones, in Voigt's notation, with x along a and y in the plane of a and b.", "The first three moduli are a polycrystal's, as Hill's means of Reuss's and Voigt's bounds, and they give the sound speeds and the Debye temperature. The hydrostatic bulk modulus is a single crystal's, in the limit of zero pressure. The minimum conductivity is Cahill's estimate of what vibrations alone would carry in the same solid fully disordered, at high temperature, and isn't the crystal's.", "An elastically stable crystal can still have unstable vibrations.", "The remaining notes are on the crystal's structure and ground state.", "The gap in r²SCAN is typically 20 to 30% too narrow, by our tests."], "caution": "The crystal's structure or ground state is in some doubt; see the notes after the results.", "structure": {"cell": {"a": 4.379, "b": 5.532, "c": 12.379}, "sites": [["Sr", "4a", 0.2186, 0.1742, 0.3635], ["Ge", "4a", 0.1769, 0.8152, 0.5806], ["O", "4a", 0.2292, 0.2841, 0.9453], ["O", "4a", 0.2308, 0.1236, 0.585], ["O", "4a", 0.2523, 0.3805, 0.1855]], "relaxed_in": "r²SCAN", "starting_structure": "a guess, made by putting other elements into another crystal's structure, and relaxing or resizing it with learned potentials"}, "values": {"bulk_modulus_GPa": 59.1, "shear_modulus_GPa": 29.7, "young_modulus_GPa": 76.2, "poisson_ratio": 0.29, "elastically_stable": true, "elastic_constants_GPa": {"C11": 76.9, "C12": 52.1, "C13": 37.1, "C22": 112, "C23": 35.1, "C33": 101, "C44": 24.1, "C55": 31.7, "C66": 44.1}, "density_g_per_cm3": 4.61, "hydrostatic_bulk_modulus_GPa": 58.4, "bulk_modulus_bounds_GPa": [58.4, 59.9], "shear_modulus_bounds_GPa": [28.3, 31.0], "universal_anisotropy_index": 0.51, "bulk_over_shear_modulus": 1.99, "young_moduli_along_x_y_z_GPa": [47.9, 75.6, 81.9], "linear_compressibilities_along_x_y_z_per_TPa": [7.87, 3.45, 5.81], "longitudinal_sound_speed_km_per_s": 4.62, "transverse_sound_speed_km_per_s": 2.54, "mean_sound_speed_km_per_s": 2.83, "debye_temperature_K": 341, "minimum_lattice_thermal_conductivity_W_per_m_K": 0.89}, "measured": ["Measured on SrGeO3 (Pm-3m): bulk modulus 203 GPa (powder, synchrotron X-ray diffraction at 22-55 GPa).", "Measured on SrGeO3 (Pm-3m): bulk modulus 194 GPa (powder X-ray diffraction in a diamond anvil cell).", "Measured on SrGeO3 (triclinic, P-1): density 4.47 g/cm³ (direct density measurement)."], "ground_state": {"method": "r²SCAN", "program": "dft", "energy_above_hull_meV_per_atom": 38, "magnetic_order": "none"}, "notes_on_the_results": {"notes": ["The remaining notes are on the crystal's structure and ground state.", "The crystal lies 38 meV per atom above another structure of this formula, a measured one (COD 1530475) in space group P-1."]}, "run_times": {"this_property": ["r²SCAN relaxation in a fixed cell for the elastic constants, 7 runs (20 atoms, 64 k-points): from 13 s (2 steps) to 26 s (5 steps) on 16 vCPUs (AMD EPYC), summing to 2.4 min."]}}